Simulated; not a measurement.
{"property": "capture of carriers at a defect's level", "host": "α-Al₂O₃", "formula": "Al2O3", "space_group": "R-3c", "defect": "As on a site of O", "symbol": "As_O", "level": "(+3/+2)", "method": "Every value is calculated by DFT, and not measured, in our plane-wave PAW DFT code. Each is under its method's name: the screened hybrid HSE06; DD-r²SCAN, which is r²SCAN with a share of 1/ε∞ = 0.322 of unscreened exact exchange; the middle-range hybrid HISS; or plain r²SCAN, whose gap is too narrow. The cell has 190 sites, on r²SCAN's lattice, with one mean-value k-point and smooth cutoffs centred on 510 eV (HSE06 and HISS) and 540 eV (DD-r²SCAN and r²SCAN). Each charge's start came from a search of many sites, shapes and spins in r²SCAN and HSE06. HSE06 relaxed those starts. To find two states that a downhill path joins, one charge's structure is then given the other charge and relaxed. Each method relaxed both states at those spins, and followed each along the line through the minima, with closed shells kept unpolarised. Lower electronic states were searched for at both minima's structures, and not at the other points. The points take a looser SCF tolerance than the default, which moved a test's energy by under 0.2 meV. Where the carrier leaves its orbital on the defect, the difference of the two curves is extended as a straight line. Levels have Kumagai and Oba's correction (Phys. Rev. B 89, 195205), and count from that method's own band edges. The ions beyond the cell are added, as a second vibration that a point charge displaces, to the relaxation energies, Huang–Rhys factors, light, barriers and cross-sections. Cross-sections follow Alkauskas, Yan and Van de Walle (Phys. Rev. B 90, 075202), on each method's anharmonic curves. All take HSE06's electron–phonon coupling with the bands within 26 meV of the edge, uncorrected for the cell's charge, and a point charge's Sommerfeld factor at HSE06's harmonic mean mass. That analysis is by our own code. There is no spin–orbit coupling, dispersion term, vibrational entropy or narrowing of the gap by vibrations.", "lab_check": {"result": "This kind missed most of the marks that were set before it was compared with measurements. Only its levels passed. The figures are HSE06's, mostly for Si, Ge and GaN, and no gate oxide or silicon nitride was checked.", "levels": "Passed in HSE06 and DD-r²SCAN, and missed in the other two. 55 of 57 were found, and missed by 0.13 eV on average (10% of the gap), and by up to 0.67. DD-r²SCAN's missed by 0.13, HISS's by 0.18 and r²SCAN's by 0.28. Differences within a host missed by 0.14 eV, which is 90% of their mean size, though those over 0.2 eV had the right sign in 93% of pairs. The only three in oxides (Ga₂O₃ and ZnO) were all about 0.4 eV too shallow (34 to 71% of their depth). HSE06's gaps of GaN and AlN are 8% too narrow, and the other hybrids' 5 to 16% too wide. Oxides' gaps may be further off.", "relaxation_energies": "Missed. 20 were too large by 0.17 eV on average (53% of the measured mean), as an offset and not a factor, and the other hybrids' were larger still. In GaN about 0.07 eV of that comes from how the measured ones are defined. Changes within a host were good to 28%, and those over 0.1 eV had the right sign in 96% of pairs. Ten phonon energies were 37% too low, largely as they leave out the ions beyond the cell.", "light": "Missed. All 16 energies were too low, by 0.45 eV on average (17%; DD-r²SCAN's missed by 12% and HISS's by 11%) and by up to 1.3 in ZnO, though changes over 0.2 eV within a host all had the right sign. Ten widths in GaN were within 11% on average, but their order was unreliable.", "cross_sections": "Missed badly. 30 of 44 got a value. The 16 that release under three times their relaxation energy were off by a median factor of 10, and by up to 10⁵. The other 14 were off by a median factor of about 6,000, and by up to 10¹⁰ or more, nearly all too low, as were all 7 at attractive centres.", "barriers": "Missed. The cross-sections' own had a value for only 11, which missed by 0.02 eV on average, or as much as their size. Of the 16 classical barriers on the curves, 8 were under 0.1 eV, and the rest were 0.12 to 2.3 eV. So a high barrier or a small cross-section here doesn't show that the real capture is slow."}, "known_error": "A random sample, of 69 levels of 25 defects, was repeated in HSE06 in a cell about twice as large, at one k-point. In gaps over 2 eV the levels moved by 0.3% of the gap on average, the relaxation energies by 1.5% of their mean and the barriers by 5% of theirs. In narrower gaps those were 1.3%, 7% and 27%, the last mostly in a few cases. Cross-sections typically moved under twofold, but at worst by over 10⁵ (in Ge). By the later, fuller set of those repeats, about one in nine distances between the minima, and one in seven Huang–Rhys factors, moved by 10% or more. Searching 26 crossings in all coordinates changed their barriers by about 20% of their mean, and lowered 5 by over 0.1 eV. In a small cell, VASP's HSE06 repeated 172 sums of the two relaxation energies to 0.3% of their mean in the wider gaps, and to 0.5% in the narrower. In one more it ended in another electronic state, and was 55% higher. A barrier that rests on an extended curve is rough. Searching 47 defects again, with three times the random moves, found a state that was over 0.1 eV lower at 5 of their 154 stable charges (3%), all in oxides.", "definitions": "Q is the mass-weighted distance along the straight line from the higher charge's minimum (x = 0) to the lower's (x = 1). A charge's relaxation energy is its energy at the other's structure above its own minimum. Its phonon energy is from the cell's curvature along Q about that minimum, and its Huang–Rhys factor counts the phonons in its relaxation. A barrier on the curves is the least classical energy at which the two states meet, with the carrier at its band's edge. Tunnelling or a crossing off the line can make a real activation energy far lower, and a repulsive centre's field adds to it. Marcus's is (released − λ)²/4λ, for the mean relaxation energy λ, where the two are within twofold. A capture is inverted if it releases more than the final charge's relaxation energy. Light's energies are vertical ones, between the level and that band's edge. They're given where they lie in the gap and both charges keep the carrier on the defect, and don't show that it glows. A width is at half height, for a Gaussian. It takes one vibration along the line for all those in the cell, and so is narrower than they would give wherever soft and stiff ones both take part. A cross-section is for direct capture by many phonons alone, into one final structure, and is the coefficient over √(3kT/m), with the density-of-states mass. It leaves out capture through excited or hydrogen-like states, other vibrations, Auger capture and light, so a real one can be far larger. The carrier is taken to be in its band, though many oxides trap holes by themselves. A host's atom between the sites, with an empty site beside it, has sometimes just swung aside by about 1 Å, with its bonds whole. A small v is a vacancy.", "notes_with_values_in_HSE06_unless_they_name_another_method": ["Some of these results are doubtful; see the notes after them."], "band_gap_eV": {"HSE06": 8.11, "DD-r²SCAN": 10.15, "HISS": 9.45, "r²SCAN": 7.15}, "level_above_valence_band_eV": {"HSE06": 4.46, "DD-r²SCAN": 5.52, "HISS": 5.17, "r²SCAN": 3.56}, "distance_between_the_minima_u½Å": {"HSE06": 3.6, "DD-r²SCAN": 3.55, "HISS": 3.52, "r²SCAN": 3.77}, "longest_move_of_an_atom_Å": {"HSE06": 0.34, "DD-r²SCAN": 0.33, "HISS": 0.33, "r²SCAN": 0.36}, "part_of_each_relaxation_energy_from_ions_beyond_the_cell_eV": 0.39, "states": [{"charge": 3, "net_spin_μB": 0, "structure_in_HSE06": "One Al lies between the sites, with 6 O at 1.79 to 2.09 Å. One Al lies between the sites, with 5 O at 1.80 to 2.32 Å and 1 As at 2.34 Å. One As lies between the sites, with 2 O at 1.79 Å. A 6-fold site of Al is empty, 1.50 Å from the Al, 3.87 Å from the Al and 1.58 Å from the As. A 6-fold site of Al is empty, 4.15 Å from the Al, 1.22 Å from the Al and 1.16 Å from the As. A 4-fold site of O is empty, 3.18 Å from the Al, 2.90 Å from the Al and 1.14 Å from the As.", "relaxation_energy_eV": {"HSE06": 1.91, "DD-r²SCAN": 2.07, "HISS": 2.09, "r²SCAN": 1.87}, "phonon_energy_meV": {"HSE06": 34, "DD-r²SCAN": 36, "HISS": 37, "r²SCAN": 32}, "Huang_Rhys_factor": {"HSE06": 49.0, "DD-r²SCAN": 50.0, "HISS": 50.0, "r²SCAN": 50.0}}, {"charge": 2, "net_spin_μB": 1, "structure_in_HSE06": "One Al lies between the sites, with 6 O at 1.79 to 2.09 Å. One As lies 0.82 Å from a 4-fold site of O, with 2 O at 1.86 to 2.04 Å and 1 Al at 2.28 Å. A 6-fold site of Al is empty, 1.50 Å from the Al and 1.52 Å from the As. Those two atoms are 2.95 Å apart. Of the host's other atoms, these have drawn apart: O–Al from 1.97 to 2.82 Å and Al–O from 1.97 to 2.81 Å.", "relaxation_energy_eV": {"HSE06": 1.82, "DD-r²SCAN": 1.92, "HISS": 1.94, "r²SCAN": 1.81}, "phonon_energy_meV": {"HSE06": 30, "DD-r²SCAN": 31, "HISS": 32, "r²SCAN": 28}, "Huang_Rhys_factor": {"HSE06": 52.0, "DD-r²SCAN": 53.0, "HISS": 53.0, "r²SCAN": 54.0}}], "electron_capture": {"reaction": "As_O(+3) + e⁻ → As_O(+2)", "centre": "attractive", "energy_released_eV": {"HSE06": 3.65, "DD-r²SCAN": 4.63, "HISS": 4.28, "r²SCAN": 3.59}, "barrier_rests_on_an_extended_curve_in": "HSE06, DD-r²SCAN, HISS and r²SCAN", "Marcus's_barrier_eV": {"HSE06": 0.43, "DD-r²SCAN": 0.86, "HISS": 0.63, "r²SCAN": 0.42}, "emitted_light_eV": {"HSE06": 1.83, "DD-r²SCAN": 2.7, "HISS": 2.33, "r²SCAN": 1.78}, "its_width_at_0_K_eV": {"HSE06": 0.67, "DD-r²SCAN": 0.68, "HISS": 0.69, "r²SCAN": 0.66}, "absorbed_light_that_frees_the_carrier_eV": {"HSE06": 5.56, "DD-r²SCAN": 6.7, "HISS": 6.36, "r²SCAN": 5.46}, "doubts_on_the_cross_section": "With the coupling at As_O(+3) instead, HSE06 gives 5e-21 cm². An attractive centre often captures much faster through its hydrogen-like states.", "direct_multiphonon_cross_section_at_300_K_cm²": {"HSE06": 1.1e-18, "DD-r²SCAN": 1.3e-23, "HISS": 2.9e-21, "r²SCAN": 1.6e-18}, "its_range_among_the_hybrids_in_decades": 4.9, "in_HSE06": {"coupling_eV_per_u½Å": 0.017, "coupling_taken_at": "As_O(+2)", "Sommerfeld_factor_at_300_K": 30.0, "coefficient_at_300_K_cm³_per_s": 2.1e-11, "cross_section_cm²": {"150 K": 3.8e-19, "450 K": 4.3e-18}, "its_activation_energy_near_300_K_eV": 0.07}}, "hole_capture": {"reaction": "As_O(+2) + h⁺ → As_O(+3)", "centre": "repulsive", "energy_released_eV": {"HSE06": 4.46, "DD-r²SCAN": 5.52, "HISS": 5.17, "r²SCAN": 3.56}, "Marcus's_barrier_eV": {"HSE06": 0.9, "DD-r²SCAN": 1.55, "HISS": 1.24, "r²SCAN": 0.4}, "emitted_light_eV": {"HSE06": 2.55, "DD-r²SCAN": 3.45, "HISS": 3.08, "r²SCAN": 1.69}, "its_width_at_0_K_eV": {"HSE06": 0.69, "DD-r²SCAN": 0.72, "HISS": 0.72, "r²SCAN": 0.67}, "absorbed_light_that_frees_the_carrier_eV": {"HSE06": 6.29, "DD-r²SCAN": 7.44, "HISS": 7.11, "r²SCAN": 5.37}, "doubts_on_the_cross_section": "A point charge overstates the repulsion of so heavy or weakly screened a carrier.", "direct_multiphonon_cross_section_at_300_K_cm²": {"HSE06": "under 1e-24", "DD-r²SCAN": "under 1e-24", "HISS": "under 1e-24", "r²SCAN": "under 1e-24"}, "in_HSE06": {"coupling_eV_per_u½Å": 0.0036, "coupling_taken_at": "As_O(+3)", "Sommerfeld_factor_at_300_K": 5.9e-06}}, "agreement_between_methods": {"the_level_lies": {"in the gap's upper half": "HSE06, DD-r²SCAN and HISS", "in the gap's lower half": "r²SCAN"}, "the_lower_barrier_on_the_curves_is": {"the electron's": "HSE06, DD-r²SCAN and HISS", "the hole's": "r²SCAN"}, "the_electron's_capture_is": {"inverted": "HSE06, DD-r²SCAN, HISS and r²SCAN"}, "the_hole's_capture_is": {"inverted": "HSE06, DD-r²SCAN, HISS and r²SCAN"}, "range_of_λ_among_the_hybrids_as_percent_of_its_mean": 8}, "atoms_in_HSE06": {"orbital_that_takes_the_carrier": "By Löwdin's projections at x = 0.5 and one k-point, which can make like atoms differ, it has 36% on As1 (mostly p), 21% on Al4 (mostly p) and 15% on O1 (mostly p), and 1% on the half of the atoms that is furthest from the defect.", "bonds_and_near_distances_that_change_most_Å_from_+3_to_+2": ["O12–Al2 2.317 → 2.657", "O11–Al2 2.228 → 2.530", "As1–Al4 2.77 → 2.49", "O1–As1 1.786 → 2.043", "O11–Al5 2.180 → 2.062", "O12–Al6 2.135 → 2.035", "O13–Al7 2.051 → 1.969"], "columns": "atom | place at x = 0, in Å from the defect's middle | move to x = 1, in Å | moments at x = 0 and 1, in μB | Bader charges likewise", "nearest_atoms": ["Al1 | 0.31 0.00 -2.81 | 0.00 0.01 0.00 | 0.00 0.00 | 2.57 2.57", "Al2 | 0.25 -0.03 2.55 | -0.02 0.02 -0.27 | 0.00 0.03 | 2.54 2.52", "As1 | -0.03 0.02 0.23 | -0.29 -0.06 -0.16 | 0.00 0.39 | 0.46 -0.23", "O1 | 1.05 1.42 -0.04 | 0.06 0.00 0.06 | 0.00 0.16 | -1.48 -1.52", "O2 | 2.00 0.10 -2.22 | 0.00 0.00 0.00 | 0.00 0.00 | -1.72 -1.72", "O3 | 1.10 -1.33 -0.10 | -0.08 0.01 0.02 | 0.00 0.01 | -1.48 -1.49", "O4 | -0.46 -1.52 -2.23 | 0.00 0.00 -0.01 | 0.00 0.01 | -1.73 -1.73", "O5 | 2.02 -0.10 2.25 | -0.03 -0.01 0.00 | 0.00 0.00 | -1.72 -1.73", "O6 | -0.62 1.44 -2.26 | 0.00 0.03 -0.05 | 0.00 0.01 | -1.73 -1.74", "O7 | -0.47 1.61 2.30 | 0.01 0.00 0.03 | 0.00 0.01 | -1.73 -1.74", "O8 | -0.69 -1.55 2.31 | 0.05 0.01 0.08 | 0.00 0.02 | -1.73 -1.74", "Al3 | -2.07 1.44 -0.95 | 0.02 0.02 -0.02 | 0.00 0.04 | 2.54 2.54", "O9 | 1.14 -1.28 -4.22 | 0.01 0.00 0.00 | 0.00 0.00 | -1.73 -1.73", "O10 | -1.21 -0.07 -4.23 | 0.00 0.00 -0.01 | 0.00 0.00 | -1.74 -1.74", "Al4 | -2.18 -1.55 0.99 | 0.07 0.02 -0.04 | 0.00 0.15 | 2.56 2.51", "O11 | -1.23 0.07 4.22 | -0.06 0.02 0.09 | 0.00 0.00 | -1.73 -1.73", "O12 | 1.01 -1.41 4.25 | 0.04 -0.06 0.09 | 0.00 0.00 | -1.73 -1.72", "O13 | -1.33 -2.82 0.02 | 0.00 -0.10 0.01 | 0.00 0.05 | -1.71 -1.73", "Al5 | -2.09 1.44 5.69 | 0.02 -0.02 -0.01 | 0.00 0.00 | 2.59 2.59", "Al6 | 0.28 -2.80 5.69 | 0.02 0.02 0.01 | 0.00 0.00 | 2.59 2.59", "Al7 | -2.07 -4.20 1.35 | 0.01 0.01 0.00 | 0.00 0.00 | 2.59 2.59"]}, "curves_in_HSE06": {"columns": "x | Q in u½Å | the cell's energy in eV above its own minimum, of As_O(+3) | of As_O(+2). Brackets mark a point that the curve leaves out, as one charge's electrons are changing their state there or before it, and a dash one that wasn't obtained.", "points": ["-1.15 | -4.12 | 2.606 | –", "-0.85 | -3.06 | 1.409 | –", "-0.57 | -2.05 | 0.612 | –", "0.00 | 0.00 | 0.000 | 1.430", "0.25 | 0.90 | 0.106 | 0.798", "0.50 | 1.80 | 0.409 | 0.350", "0.75 | 2.70 | 0.885 | 0.087", "1.00 | 3.60 | 1.514 | 0.000", "1.32 | 4.74 | 2.503 | 0.135", "1.67 | 6.00 | 3.809 | 0.596", "2.03 | 7.30 | 5.329 | 1.398", "2.41 | 8.66 | (7.082) | 2.600"]}, "host_crystal": {"primitive_cell_Å": ["-4.7596 0.0000 0.0000", "2.3798 -4.1219 0.0000", "-2.3798 1.3740 4.3321"], "supercell_matrix": [[-2, -3, -1], [0, 2, -1], [3, 0, -1]], "nearest_image_Å": 12.7, "means_over_directions_in_r²SCAN": {"optical_permittivity": 3.1, "static_permittivity": 10.1, "mean_longitudinal_optical_phonon_meV": 108}, "masses_of_one_band_and_valley_in_HSE06": {"electron": {"density_of_states": 0.38, "harmonic_mean": 0.38}, "hole": {"density_of_states": 2.1, "harmonic_mean": 0.9}}}, "notes_on_the_results": {"notes_with_values_in_HSE06_unless_they_name_another_method": ["In As_O(+3), As has left its site.", "This As_O(+2) lies 0.57 eV above the lowest that was found at that charge, and so is metastable. The level between the two charges' lowest states is at 3.89 eV from the valence band's edge.", "As_O(+2) is never the lowest charge (a negative U), by at least 0.44 eV: +3 and +1 are equal at 3.46 eV from the valence band's edge."]}, "run_times": ["HSE06 relaxation and search for lower electronic states in our DFT code, 4 runs (190 atoms): 18 to 29 s each on one H100.", "HSE06 in our DFT code: both charges' relaxations, the points of both curves, and the searches for lower electronic states (190 atoms): 149 s on one H100.", "HSE06 relaxation of the perfect supercell, and band edges in the primitive cell, in our DFT code (190 atoms): 22 s on one H200.", "HSE06 electron–phonon couplings with the band edges in our DFT code (190 atoms): 109 s on one H100.", "DD-r²SCAN in our DFT code: both charges' relaxations, the points of both curves, and the searches for lower electronic states (190 atoms): 230 s on one H100.", "DD-r²SCAN relaxation of the perfect supercell, and band edges in the primitive cell, in our DFT code (190 atoms): 14 s on one H200.", "HISS in our DFT code: both charges' relaxations, the points of both curves, and the searches for lower electronic states (190 atoms): 206 s on one H100.", "HISS relaxation of the perfect supercell, and band edges in the primitive cell, in our DFT code (190 atoms): 28 s on one H200.", "r²SCAN in our DFT code: both charges' relaxations, the points of both curves, and the searches for lower electronic states (190 atoms): 595 s on 32 vCPUs (AMD EPYC 9755).", "r²SCAN relaxation of the perfect supercell, and band edges in the primitive cell, in our DFT code (190 atoms): 12 s on 32 vCPUs (AMD EPYC)."]}